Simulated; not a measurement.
{"formula": "Y2NiIr", "space_group": "Amm2", "property": "plasma frequency and Fermi velocity", "method": {"name": "r²SCAN", "program": "The DFT code and BoltzTraP2 26.3.1", "known_error": "In our tests on 28 metals, its plasma frequencies missed the measured ones by 13% in the median and were mostly too high, most of all in the magnets Fe and FeSn, at 1.7 and 2.6 times the measured."}, "notes": ["BoltzTraP2 interpolated the bands from 396 irreducible k-points. The sums over the Fermi surface are at 300 K, without spin–orbit coupling. The plasma frequency is Drude's, unscreened. All electrons are taken to have one mean free path λ, which isn't calculated. Correlations that make electrons heavier are left out."], "caution": "The crystal's structure or ground state is in some doubt; see the notes after the results.", "values": {"plasma_frequency_eV": 3.87, "rms_fermi_velocity_1e5_m_per_s": 4.55, "resistivity_times_mean_free_path_1e-16_ohm_m2": 15.7, "lowest_plasma_frequency_eV": 3.05, "highest_plasma_frequency_eV": 4.45, "resistivity_times_mean_free_path_along_best_axis_1e-16_ohm_m2": 12.3, "resistivity_times_mean_free_path_along_worst_axis_1e-16_ohm_m2": 24.3}, "structure": {"cell": {"a": 4.041, "b": 3.931, "c": 10.496}, "sites": [["Y", "2a", 0, 0, 0], ["Y", "2b", 0.5, 0, 0.2866], ["Ni", "2a", 0, 0, 0.7158], ["Ir", "2b", 0.5, 0, 0.5717]], "relaxed_in": "r²SCAN", "starting_structure": "a calculated one from the Alexandria database"}, "ground_state": {"method": "r²SCAN", "program": "dft", "energy_above_hull_meV_per_atom": 22, "magnetic_order": "none"}, "notes_on_the_results": {"notes": ["The plasma frequency is 4.45 eV along a, 3.96 along b and 3.05 along c, with a root mean square of 3.87. On their own k-mesh, these sums have 0.57 states per eV and atom at the Fermi level.", "The resistivity times λ is 12.3 × 10⁻¹⁶ Ω m² along a, 14.6 along b and 24.3 along c, with a harmonic mean of 15.7.", "The remaining notes are on the crystal's structure and ground state.", "Another structure of this formula, one from OQMD in space group P2_1/m, lies 16 meV per atom below the crystal."]}, "run_times": {"this_property": ["r²SCAN single point with band energies, 3 runs (4 atoms, 560 k-points): from 26 s (bands at 156 k-points) to 37 s (bands at 320 k-points) on 4 vCPUs (Intel Xeon), summing to 96 s.", "BoltzTraP2, band interpolation and Boltzmann transport, 2 runs (4 atoms, 3 bands): 3 s (156 irreducible k-points) and 4 s (396 irreducible k-points) on 4 vCPUs (AMD EPYC).", "Together these used 6.9 vCPU-minutes."]}}